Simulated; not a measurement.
{"formula": "BaSe2O5", "space_group": "P2_1/c", "property": "Raman spectrum", "method": {"name": "harmonic modes at Γ, from force constants, Born charges and Raman tensors by perturbation theory in r²SCAN, with Placzek's formula for a powder's areas at 532 nm and 300 K, off resonance", "program": "The DFT code, with our own scripts for the modes, their symmetries and their areas", "known_error": "In our tests on 40 insulators, half of 110 measured Raman lines were met within 1.4%, and nine in ten within 7%; the line of largest area was the one that is measured strongest in 8 of 10 crystals (whose spectra we took from memory), and no efficiency was set against a measured one."}, "notes": ["Strongest means of largest area. Widths aren't calculated, and a narrow line may stand taller.", "Only a few kinds of bond are examined in naming a mode's motion, so it may also stretch others.", "The remaining notes are on the crystal's structure and ground state.", "The gap in r²SCAN is typically 20 to 30% too narrow, by our tests."], "structure": {"cell": {"a": 4.577, "b": 11.756, "c": 9.786, "beta": 92.48}, "sites": [["Ba", "4e", 0.2434, 0.1692, 0.4619], ["Se", "4e", 0.1852, 0.6053, 0.7436], ["Se", "4e", 0.2688, 0.5808, 0.355], ["O", "4e", 0.1169, 0.0358, 0.1578], ["O", "4e", 0.1554, 0.1566, 0.7584], ["O", "4e", 0.2335, 0.6913, 0.4598], ["O", "4e", 0.2404, 0.5585, 0.9043], ["O", "4e", 0.2887, 0.6388, 0.2001]], "relaxed_in": "r²SCAN", "starting_structure": "a calculated one from the Materials Project"}, "values": {"lines_allowed_by_symmetry": 48, "strongest_line_cm-1": 864, "strongest_line_percent_of_area": 20, "strongest_line_efficiency_1e-9_per_cm_per_sr": 240, "total_efficiency_1e-9_per_cm_per_sr": 1200, "lines": [{"frequency_cm-1": 42, "symmetry": "Ag", "area_percent_of_strongest": null, "kinetic_energy_and_motion": "Se 43%, Ba 37%, O 20%"}, {"frequency_cm-1": 53, "symmetry": "Ag", "area_percent_of_strongest": 2, "kinetic_energy_and_motion": "Ba 58%, O 24%, Se 18%"}, {"frequency_cm-1": 58, "symmetry": "Bg", "area_percent_of_strongest": 1, "kinetic_energy_and_motion": "Se 42%, Ba 38%, O 19%"}, {"frequency_cm-1": 65, "symmetry": "Ag", "area_percent_of_strongest": 6, "kinetic_energy_and_motion": "Ba 48%, Se 29%, O 23%"}, {"frequency_cm-1": 69, "symmetry": "Bg", "area_percent_of_strongest": "<1", "kinetic_energy_and_motion": "Se 59%, O 27%; shifts Se₂O₅ groups"}, {"frequency_cm-1": 75, "symmetry": "Bg", "area_percent_of_strongest": 1, "kinetic_energy_and_motion": "Ba 68%, O 17%"}, {"frequency_cm-1": 79, "symmetry": "Ag", "area_percent_of_strongest": 8, "kinetic_energy_and_motion": "Se 63%, O 23%; shifts Se₂O₅ groups"}, {"frequency_cm-1": 81, "symmetry": "Bg", "area_percent_of_strongest": 1, "kinetic_energy_and_motion": "Ba 42%, Se 32%, O 26%"}, {"frequency_cm-1": 82, "symmetry": "Ag", "area_percent_of_strongest": 1, "kinetic_energy_and_motion": "Se 53%, Ba 25%, O 22%; shifts Se₂O₅ groups"}, {"frequency_cm-1": 98, "symmetry": "Bg", "area_percent_of_strongest": "<1", "kinetic_energy_and_motion": "Ba 61%, Se 20%, O 19%"}, {"frequency_cm-1": 103, "symmetry": "Ag", "area_percent_of_strongest": 13, "kinetic_energy_and_motion": "Se 49%, O 28%, Ba 23%"}, {"frequency_cm-1": 107, "symmetry": "Bg", "area_percent_of_strongest": 2, "kinetic_energy_and_motion": "Se 61%, O 31%; shifts Se₂O₅ groups"}, {"frequency_cm-1": 113, "symmetry": "Ag", "area_percent_of_strongest": 15, "kinetic_energy_and_motion": "Ba 45%, O 28%, Se 27%"}, {"frequency_cm-1": 117, "symmetry": "Bg", "area_percent_of_strongest": "<1", "kinetic_energy_and_motion": "Se 54%, O 37%"}, {"frequency_cm-1": 121, "symmetry": "Ag", "area_percent_of_strongest": 14, "kinetic_energy_and_motion": "O 51%, Ba 32%, Se 16%"}, {"frequency_cm-1": 126, "symmetry": "Bg", "area_percent_of_strongest": 5, "kinetic_energy_and_motion": "O 34%, Se 34%, Ba 32%"}, {"frequency_cm-1": 134, "symmetry": "Ag", "area_percent_of_strongest": 14, "kinetic_energy_and_motion": "O 49%, Se 42%"}, {"frequency_cm-1": 140, "symmetry": "Bg", "area_percent_of_strongest": 6, "kinetic_energy_and_motion": "O 67%, Se 22%"}, {"frequency_cm-1": 161, "symmetry": "Ag", "area_percent_of_strongest": 5, "kinetic_energy_and_motion": "O 95%; turns Se₂O₅ groups"}, {"frequency_cm-1": 163, "symmetry": "Bg", "area_percent_of_strongest": 6, "kinetic_energy_and_motion": "O 64%, Se 33%; bends Se₂O₅ groups"}, {"frequency_cm-1": 176, "symmetry": "Ag", "area_percent_of_strongest": 12, "kinetic_energy_and_motion": "O 57%, Se 41%; bends Se₂O₅ groups"}, {"frequency_cm-1": 178, "symmetry": "Bg", "area_percent_of_strongest": "<1", "kinetic_energy_and_motion": "O 87%"}, {"frequency_cm-1": 188, "symmetry": "Ag", "area_percent_of_strongest": 4, "kinetic_energy_and_motion": "O 89%; bends Se₂O₅ groups"}, {"frequency_cm-1": 193, "symmetry": "Bg", "area_percent_of_strongest": 1, "kinetic_energy_and_motion": "O 69%, Se 23%; bends Se₂O₅ groups"}, {"frequency_cm-1": 236, "symmetry": "Bg", "area_percent_of_strongest": 12, "kinetic_energy_and_motion": "O 81%, Se 17%; bends Se₂O₅ groups"}, {"frequency_cm-1": 241, "symmetry": "Ag", "area_percent_of_strongest": 22, "kinetic_energy_and_motion": "O 80%, Se 20%; bends Se₂O₅ groups"}, {"frequency_cm-1": 282, "symmetry": "Ag", "area_percent_of_strongest": 28, "kinetic_energy_and_motion": "O 74%, Se 26%; bends Se₂O₅ groups"}, {"frequency_cm-1": 292, "symmetry": "Bg", "area_percent_of_strongest": 4, "kinetic_energy_and_motion": "O 81%, Se 19%; bends Se₂O₅ groups"}, {"frequency_cm-1": 308, "symmetry": "Ag", "area_percent_of_strongest": 35, "kinetic_energy_and_motion": "O 83%, Se 16%; bends Se₂O₅ groups"}, {"frequency_cm-1": 327, "symmetry": "Bg", "area_percent_of_strongest": 5, "kinetic_energy_and_motion": "O 86%; bends Se₂O₅ groups"}, {"frequency_cm-1": 374, "symmetry": "Bg", "area_percent_of_strongest": 1, "kinetic_energy_and_motion": "O 86%; bends Se₂O₅ groups"}, {"frequency_cm-1": 375, "symmetry": "Ag", "area_percent_of_strongest": 6, "kinetic_energy_and_motion": "O 91%; bends Se₂O₅ groups"}, {"frequency_cm-1": 395, "symmetry": "Bg", "area_percent_of_strongest": 4, "kinetic_energy_and_motion": "O 83%, Se 16%; bends Se₂O₅ groups"}, {"frequency_cm-1": 398, "symmetry": "Ag", "area_percent_of_strongest": 20, "kinetic_energy_and_motion": "O 76%, Se 24%; bends Se₂O₅ groups"}, {"frequency_cm-1": 416, "symmetry": "Ag", "area_percent_of_strongest": 3, "kinetic_energy_and_motion": "O 81%, Se 19%; bends Se₂O₅ groups"}, {"frequency_cm-1": 420, "symmetry": "Bg", "area_percent_of_strongest": "<1", "kinetic_energy_and_motion": "O 81%, Se 19%; bends Se₂O₅ groups"}, {"frequency_cm-1": 471, "symmetry": "Ag", "area_percent_of_strongest": 19, "kinetic_energy_and_motion": "O 90%; stretches Se–O antisymmetrically"}, {"frequency_cm-1": 505, "symmetry": "Bg", "area_percent_of_strongest": 2, "kinetic_energy_and_motion": "O 83%, Se 16%; stretches Se–O"}, {"frequency_cm-1": 512, "symmetry": "Ag", "area_percent_of_strongest": 64, "kinetic_energy_and_motion": "O 83%, Se 17%; stretches Se–O"}, {"frequency_cm-1": 517, "symmetry": "Bg", "area_percent_of_strongest": "<1", "kinetic_energy_and_motion": "O 85%; stretches Se–O"}, {"frequency_cm-1": 780, "symmetry": "Bg", "area_percent_of_strongest": "<1", "kinetic_energy_and_motion": "O 80%, Se 20%; stretches Se–O antisymmetrically"}, {"frequency_cm-1": 783, "symmetry": "Ag", "area_percent_of_strongest": 11, "kinetic_energy_and_motion": "O 80%, Se 20%; stretches Se–O antisymmetrically"}, {"frequency_cm-1": 793, "symmetry": "Ag", "area_percent_of_strongest": 15, "kinetic_energy_and_motion": "O 80%, Se 20%; stretches Se–O antisymmetrically"}, {"frequency_cm-1": 813, "symmetry": "Bg", "area_percent_of_strongest": 3, "kinetic_energy_and_motion": "O 86%; stretches Se–O"}, {"frequency_cm-1": 832, "symmetry": "Ag", "area_percent_of_strongest": 22, "kinetic_energy_and_motion": "O 87%; stretches Se–O symmetrically"}, {"frequency_cm-1": 854, "symmetry": "Bg", "area_percent_of_strongest": 4, "kinetic_energy_and_motion": "O 86%; stretches Se–O"}, {"frequency_cm-1": 864, "symmetry": "Ag", "area_percent_of_strongest": 100, "kinetic_energy_and_motion": "O 87%; stretches Se–O symmetrically"}, {"frequency_cm-1": 875, "symmetry": "Bg", "area_percent_of_strongest": 4, "kinetic_energy_and_motion": "O 83%, Se 17%; stretches Se–O"}], "optical_modes_by_where_symmetry_allows_them": {"Raman": "24Ag + 24Bg", "infrared": "23Au + 22Bu"}, "mean_electronic_permittivity": 3.33}, "ground_state": {"method": "r²SCAN", "program": "dft", "energy_above_hull_meV_per_atom": 0, "magnetic_order": "none"}, "notes_on_the_results": {"notes": ["Its lines under 50 cm⁻¹ aren't counted among the strongest, in the shares or in the efficiencies. They lie close to the laser's own line, and their areas go nearly as the inverse square of an unsure frequency. As calculated, and in percent of the strongest line above 50 cm⁻¹, the area is 37 at 42 cm⁻¹.", "In the vibration at 864 cm⁻¹, with the largest move of an atom taken as 0.1 Å, the first-order changes of length include −0.01 to +0.12 Å for Se–O (1.67 to 1.88 Å long, and changing most at 1.67) and −0.07 to −0.01 Å for Ba–O (2.74 to 2.98 Å long, and changing most at 2.74).", "For the three strongest lines above 50 cm⁻¹, the sites with at least 15% of the kinetic energy are: O5 (43%) and O3 (31%) in the Ag line at 864 cm⁻¹; O1 (73%) in the Ag line at 512 cm⁻¹; O5 (36%) and O4 (22%) in the Ag line at 308 cm⁻¹. An element's sites are numbered in the structure's order.", "A separate calculation of its harmonic spectrum, by frozen waves, found no imaginary mode at its own wavevectors."]}, "run_times": {"this_property": ["r²SCAN DFPT Γ-point phonons, permittivity and Born charges with their ground state (32 atoms, 20 k-points, further k-points of its own for the field's response): 5.3 min on 16 vCPUs (Intel Xeon).", "r²SCAN DFPT Raman tensors and χ⁽²⁾ with their ground state (32 atoms, 6 k-points, 36-point k-mesh for the density and further k-points of its own for the field's response): 2.1 min on 16 vCPUs (AMD EPYC).", "Together these used 2.0 vCPU-hours."]}}